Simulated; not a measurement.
{"formula": "SrO2", "space_group": "I4/mmm", "property": "surface energy and band edges", "of": {"face": "(1 1 0)", "termination": "SrO2, with SrO2 at 2.50 Å beneath it as cut"}, "method": {"name": "r²SCAN on a slab, with HSE06 for the band edges that are marked so", "program": "dft", "known_error": "In our tests on ten faces, ionisation energies were on average 0.4 eV off in HSE06 and 0.8 in r²SCAN, and up to 1.1 and 1.7 too low (MgO), and seven faces' affinities 0.3 and 0.4 eV off on average, and up to 0.9 and 1.2; the surface energy is untested."}, "notes": ["The band edges are the crystal's own, and leave out the face's states in the gap.", "The cut breaks 24.0 Sr–O (2.61 Å) bonds per nm², for the two new faces together.", "The slab is bare and stoichiometric. A learned potential (PET-OMat) chose its cut and starting positions, from which r²SCAN relaxed it, with its middle held. A reconstruction may have been missed.", "The remaining notes are on the crystal's structure and ground state.", "A real form can lie above another if it is made at high pressure or temperature. DFT can also misrank two forms, as r²SCAN puts rutile above anatase, and hcp Co above bcc.", "The gap in r²SCAN is typically 20 to 30% too narrow, by our tests."], "structure": {"cell": {"a": 3.538, "c": 6.674}, "sites": [["Sr", "2a", 0, 0, 0], ["O", "4e", 0, 0, 0.3885]], "relaxed_in": "r²SCAN", "starting_structure": "a measured one from the Crystallography Open Database", "slab": {"atoms": 24, "thickness_A": 20.0, "surface_cell": {"a": 4.17, "b": 4.17, "gamma": 106.3}}}, "values": {"surface_energy_J_per_m2": 0.63, "ionisation_energy_eV": 3.69, "electron_affinity_eV": 0.21, "ionisation_energy_hse06_eV": 4.49, "electron_affinity_hse06_eV": -0.19, "filled_surface_states_above_valence_top_eV": 0.22, "tensile_surface_stress_averaged_over_directions_N_per_m": 1.7, "outer_atoms_move_out_from_slab_middle_A": {"Sr": -0.05, "O": -0.03}}, "ground_state": {"method": "r²SCAN", "program": "dft", "energy_above_hull_meV_per_atom": 9, "magnetic_order": "none"}, "notes_on_the_results": {"notes": ["The remaining notes are on the crystal's structure and ground state.", "The crystal lies 9 meV per atom above another structure of this formula, one from OQMD in space group C2/c."]}, "run_times": {"this_property": ["The learned potential PET-OMat, screening and relaxations of candidate slabs, 3 runs (at most 128 atoms): from 56 s (1 face) to 84 s (13 faces) on 16 vCPUs, summing to 3.4 min.", "r²SCAN relaxation in a fixed cell, 3 runs (cell with vacuum): from 21 s (18 atoms, 16 k-points, 4 steps) to 27 s (15 atoms, 25 k-points, 4 steps) on 4 vCPUs, summing to 73 s.", "r²SCAN relaxation in a fixed cell, 3 runs (cell with vacuum): from 6 s (24 atoms, 16 k-points, 2 steps) to 2.7 min (90 atoms, 6 k-points, 5 steps) on 16 vCPUs (AMD EPYC), summing to 5.5 min.", "r²SCAN single point, 9 runs: from 2 s (3 atoms, 288 k-points) to 28 s (24 atoms, 25 k-points, cell with vacuum) on 4 vCPUs, summing to 1.9 min.", "r²SCAN single point, 3 runs (cell with vacuum): from 22 s (60 atoms, 9 k-points) to 1.8 min (90 atoms, 9 k-points) on 16 vCPUs, summing to 2.5 min.", "r²SCAN single point with band energies, 3 runs (cell with vacuum): from 6 s (21 atoms, 36 k-points, bands at 28 k-points) to 5.1 min (90 atoms, 9 k-points, bands at 17 k-points) on 16 vCPUs, summing to 5.4 min.", "r²SCAN single point with band energies, 2 runs (3 atoms, bands at 1 k-point): 2 s (128 k-points) and 2 s (147 k-points) on 4 vCPUs (Intel Xeon).", "HSE06 single point with band energies (3 atoms, 128 k-points, bands at 1 k-point): 6 s on 16 vCPUs (Intel Xeon).", "HSE06 single point, 3 runs (cell with vacuum): from 15 s (15 atoms, 16 k-points) to 33 min (60 atoms, 4 k-points) on 16 vCPUs (AMD EPYC), summing to 34 min.", "Together these used 14 vCPU-hours.", "These runs were for 3 cuts of its faces together."]}}